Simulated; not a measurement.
{"material": "amorphous Si₆₅La₃₅ oxide", "nominal_atomic_percent": {"La": 12.39, "O": 64.6, "Si": 23.01}, "how_its_cells_were_made": "The learned potential PET-MAD-S 1.6 cooled 6 melts of about 98 atoms (starting temperature 3600 to 4200 K) at 80 to 92 K/ps, with its pressure corrected to DFT's, to 45% of their starting temperature, and then to 300 K in a few ps. VASP, in r²SCAN+rVV10 without spin, then relaxed each glass's atoms and volume at 0 K. Springs kept the hot anions from pairing. So fast a quench leaves more disorder than a real glass has, and the composition may really crystallise or unmix.", "cell": "Number 1 of 6. One cell's values scatter about the glass's.", "atoms_in_the_cell": {"La": 12, "O": 64, "Si": 23}, "structure": {"method": "A learned potential's quench, last relaxed in r²SCAN+rVV10 by our DFT code.", "cubic_cell_side_angstrom": 11.092, "positions_angstrom": {"La": [[6.3, 2.56, 4.02], [8.06, 5.59, 5.81], [4.82, 0.21, 7.25], [11.02, 11.0, 5.25], [3.79, 9.62, 11.03], [8.47, 8.94, 8.46], [9.82, 2.65, 3.11], [5.77, 6.85, 1.91], [2.61, 8.63, 5.89], [8.07, 9.12, 4.1], [1.06, 5.87, 3.38], [10.23, 10.01, 0.97]], "O": [[6.35, 0.08, 0.77], [1.72, 0.89, 3.22], [3.41, 5.54, 10.31], [8.81, 6.78, 3.81], [8.36, 10.04, 10.57], [6.4, 3.77, 6.15], [3.78, 2.95, 10.84], [4.5, 4.79, 1.75], [1.55, 9.97, 1.32], [4.23, 10.23, 5.12], [4.05, 4.53, 5.09], [9.03, 1.67, 5.13], [1.97, 7.71, 10.25], [1.17, 3.0, 1.74], [8.01, 9.2, 1.79], [8.55, 1.48, 7.82], [3.75, 10.33, 2.5], [7.81, 5.91, 1.49], [6.14, 5.23, 10.41], [2.41, 2.34, 8.59], [8.02, 7.02, 9.58], [1.65, 4.5, 6.4], [1.94, 3.39, 4.08], [7.35, 4.83, 8.2], [3.3, 6.86, 4.11], [10.64, 8.68, 9.8], [3.16, 2.31, 6.16], [3.74, 2.38, 2.35], [10.18, 4.91, 2.44], [6.62, 1.04, 5.97], [10.49, 1.31, 0.98], [8.89, 4.55, 10.18], [4.39, 6.84, 6.4], [10.27, 4.27, 5.43], [6.73, 7.94, 6.96], [4.75, 4.48, 8.26], [1.6, 9.59, 4.02], [5.96, 2.68, 1.15], [5.79, 8.89, 3.43], [9.96, 10.31, 3.38], [6.72, 10.92, 8.64], [1.75, 1.33, 10.88], [5.89, 0.45, 3.49], [1.6, 6.04, 1.24], [9.46, 7.25, 6.81], [4.32, 9.08, 7.68], [5.98, 6.13, 4.35], [5.95, 8.75, 0.16], [8.03, 1.73, 2.1], [7.72, 1.75, 10.43], [0.53, 2.23, 6.68], [3.74, 7.55, 0.92], [8.03, 4.25, 3.62], [0.87, 7.23, 7.9], [5.06, 7.01, 8.92], [0.13, 3.39, 10.45], [6.14, 2.35, 8.45], [3.93, 0.5, 9.66], [11.09, 6.01, 10.01], [0.68, 7.04, 5.32], [10.59, 4.3, 8.08], [2.11, 0.11, 6.97], [0.14, 9.21, 6.54], [8.72, 10.44, 6.21]], "Si": [[4.79, 5.54, 9.5], [4.96, 10.25, 3.67], [8.69, 5.53, 2.74], [0.12, 3.88, 6.65], [2.13, 10.39, 2.75], [10.44, 4.58, 9.69], [7.16, 9.74, 0.52], [8.19, 0.89, 6.29], [6.14, 3.81, 7.73], [7.64, 5.5, 9.73], [4.49, 6.13, 4.91], [2.65, 6.61, 0.21], [3.04, 1.79, 9.99], [4.48, 3.34, 1.17], [2.75, 3.73, 5.5], [7.34, 1.29, 8.92], [11.0, 7.61, 6.61], [0.55, 2.24, 0.39], [7.07, 1.54, 0.83], [1.99, 1.66, 7.18], [0.53, 7.46, 9.49], [5.24, 7.75, 7.49], [2.22, 2.38, 2.81]]}}, "density": {"method": "The volume that VASP's r²SCAN+rVV10 gave after the learned potential's quench.", "known_error": "It was 4% from the measured density (root mean square) in 45 oxide glasses and dense films.", "g_per_cm3": 4.06}, "thermal_conductivity": {"method": "Calculated by the harmonic theory of Allen and Feldman, in r²SCAN+rVV10 without spin, by our plane-wave PAW DFT code. That relaxed the cell's atoms again at its volume, to 0.003 eV/Å, and found its force constants by perturbation theory, at 500 eV and Γ. They were interpolated to 4×4×4 wavevectors, with the long-ranged forces of the Born charges. A mode's diffusivity sums its couplings to the others by the heat flux, and we gave that sum's delta function a Gaussian's standard deviation of 1.3 meV, which is four spacings of the lower half of the modes. The modes have Bose–Einstein statistics, and the structure is frozen at every temperature. Anharmonicity, the long free paths of sound waves, any electrons' heat and a film's interfaces are left out.", "known_error": "It usually reads low, and it failed its check on films. For about 55 bulk oxide glasses at room temperature, it gave a median 0.8 of the measured value, and 0.65 to 1.1 for eight in ten. About a quarter of those were measured as diffusivities, which we multiplied by our own heat capacities. For 19 oxide and nitride films the median was 0.8 too, but that range was 0.5 to 1.6, and it predicted the changes between one laboratory's films no better than assuming none. In–Zn and In–Ga–Zn oxides read 0.45 to 0.75, and no oxide of Hf or Zr could be checked. Other temperatures are nearly unchecked, and the cold values can be much lower still, as Si₃N₄'s was at 100 K.", "cautions": ["Some of these results are doubtful; see the notes after them."], "at_300_k_w_per_m_k": 0.677, "along_x_y_and_z_at_300_k_w_per_m_k": [0.717, 0.58, 0.735], "by_temperature_w_per_m_k": {"100 K": 0.373, "150 K": 0.492, "200 K": 0.574, "250 K": 0.633, "300 K": 0.677, "400 K": 0.739, "500 K": 0.779, "600 K": 0.804}, "notes_on_the_results": {"cautions": ["In this cell, some interpolated modes away from Γ are imaginary, and are left out."]}}, "dielectric_response": {"method": "Perturbation theory in r²SCAN+rVV10 by our DFT code, on a shifted 2×2×2 mesh, with the ions' part from the harmonic modes at Γ. One soft mode can dominate that part in a cell.", "known_error": "These weren't themselves checked against measurements. In 356 oxide cells both constants were a median 2% above those of a method in VASP, whose static constant erred by about 25% against measured oxides. That one was 1.6 to 1.8 times too high for five of nine films with much La or Zr, and only 0.4 to 0.6 of the four highest measured constants, those of Nb₂O₅, SrTa₂O₆, LaLuO₃ and a bismuth borate.", "electronic_dielectric_constant": 3.0, "static_dielectric_constant": 11.7, "mean_born_charges_e": {"La": 3.97, "O": -1.92, "Si": 3.28}}, "run_times": ["r²SCAN+rVV10 relaxation, perturbation theory with a field and Allen–Feldman sums in our DFT code (99 atoms): 424 s on 16 vCPUs (AMD EPYC)."]}